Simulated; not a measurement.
{"material": "amorphous Ta₀.₉Al₀.₁O₂.₄ on SiGe", "family": "amorphous insulators on silicon, germanium and other cubic channels", "design": {"channel": "SiGe", "host": "Ta", "guest": "Al", "share": 0.1, "nitrogen": 0}, "what": "one cell of amorphous Ta₀.₉Al₀.₁O₂.₄", "formula": "Al3Ta27O72", "method": "Quenched from the melt with the learned potential PET-MAD, which also gave the vibrations, and relaxed with its cell in r²SCAN (our DFT code). The gap with vibrations is from one snapshot, so its difference from the gap at rest is noisy. A gap is at Γ. It passes over one filled level for every 20 anions, and up to as many empty ones that are spread over fewer than ten atoms. The optical permittivity is from r²SCAN in VASP.", "check_against_measurements": {"summary": "This method failed its check, against internal photoemission from one group on 12 channels and photoemission from seven groups on silicon. Between channels, a change in the insulator's conduction edge over the channel's valence edge was 0.68 eV off (root mean square), where 0.5 was allowed and predicting no change gives 0.70. A change of insulator was 0.69 eV off for electrons, against 0.64, and 0.87 for holes, against 0.92. Without silica, both were about twice as far off as predicting no change. Against internal photoemission, the conduction edges of insulators other than silica lay 0.5 eV too low on silicon, on average, and 0.5 eV too high on germanium. Barriers for holes were 0.7 eV too high on average, and Al₂O₃'s and HfO₂'s on silicon 0.9 to 2.3 eV too high. Nine of the alloy channels weren't compared, SiGe among them. The channel's gap, which the barrier for electrons subtracts, is unchecked, as are the density, the permittivity and the bonds.", "properties": {}}, "caveats": ["By our own rule, a cell is partly crystallised if its cations' strongest Bragg peak is over half a perfect crystal's. Glassy ones have 0.15 to 0.4 of it, and some lie between.", "The hybrid's gaps of these glasses can miss those of real films by about 2 eV either way. Silica's is 9.9 eV against a measured 8.9 (Afanas'ev and Stesmans, 2000)."], "quench_ps": 13.8, "partly_crystallised": false, "density_g_cm3": 6.702, "optical_permittivity_zz": 3.918, "gap_ev": {"r2scan": 4.165, "hse06": 5.235, "dielectric_dependent_pbe0": 6.053, "dielectric_dependent_pbe0_with_vibrations": 5.676}, "cations": {"Al": {"anions_around": 4.333, "median_bond_angstrom": 1.781}, "Ta": {"anions_around": 5.63, "median_bond_angstrom": 1.961}}, "largest_force_left_ev_angstrom": 0.027, "structure_from_learned_potential": {"lattice_angstrom": [[11.425, 0.0, 0.0], [0.0, 11.425, 0.0], [0.0, 0.0, 11.425]], "sites_fractional": [["O", 0.0531, 0.5545, 0.1778], ["Ta", 0.579, 0.4987, 0.4549], ["Ta", 0.2767, 0.9052, 0.7401], ["O", 0.1017, 0.2221, 0.2844], ["Ta", 0.3447, 0.0272, 0.9947], ["O", 0.9273, 0.0608, 0.1788], ["O", 0.5261, 0.6805, 0.9623], ["Ta", 0.6501, 0.0883, 0.1007], ["O", 0.36, 0.8687, 0.0254], ["O", 0.9353, 0.4587, 0.0024], ["Ta", 0.9334, 0.216, 0.2256], ["O", 0.2424, 0.5684, 0.6013], ["O", 0.6402, 0.6385, 0.3984], ["O", 0.0825, 0.0486, 0.4434], ["O", 0.9258, 0.8458, 0.7738], ["Ta", 0.0735, 0.558, 0.0136], ["O", 0.7532, 0.8681, 0.2976], ["O", 0.6067, 0.0313, 0.2469], ["Ta", 0.3301, 0.8794, 0.4571], ["O", 0.172, 0.4495, 0.9441], ["O", 0.3153, 0.2223, 0.2747], ["Ta", 0.6446, 0.9588, 0.4023], ["O", 0.5563, 0.7509, 0.2101], ["O", 0.8496, 0.255, 0.8826], ["O", 0.276, 0.9855, 0.5991], ["O", 0.3534, 0.7813, 0.6031], ["O", 0.0465, 0.26, 0.0863], ["O", 0.3547, 0.6403, 0.1204], ["O", 0.2894, 0.3626, 0.7097], ["O", 0.6908, 0.5479, 0.1751], ["Ta", 0.1974, 0.3158, 0.8342], ["O", 0.4502, 0.3545, 0.4462], ["Ta", 0.3134, 0.4046, 0.5368], ["O", 0.4541, 0.536, 0.3128], ["O", 0.7852, 0.6829, 0.6696], ["O", 0.2925, 0.0094, 0.3605], ["O", 0.2758, 0.2385, 0.9672], ["Ta", 0.3851, 0.6421, 0.6926], ["O", 0.4918, 0.9342, 0.4536], ["Ta", 0.8993, 0.8896, 0.1627], ["O", 0.2281, 0.0742, 0.1056], ["O", 0.0402, 0.3511, 0.7927], ["O", 0.5255, 0.3421, 0.1924], ["O", 0.7587, 0.9685, 0.068], ["O", 0.1678, 0.926, 0.87], ["Ta", 0.2033, 0.2407, 0.1261], ["Ta", 0.7075, 0.7046, 0.2461], ["O", 0.9921, 0.8641, 0.2922], ["O", 0.0809, 0.5953, 0.4203], ["Ta", 0.641, 0.6873, 0.8511], ["Ta", 0.0457, 0.8053, 0.8758], ["O", 0.7522, 0.9748, 0.7091], ["Ta", 0.7753, 0.9859, 0.8703], ["O", 0.706, 0.0885, 0.4726], ["O", 0.6937, 0.3754, 0.0187], ["Ta", 0.9699, 0.1949, 0.7818], ["O", 0.2745, 0.3957, 0.1498], ["O", 0.6994, 0.8461, 0.5189], ["Ta", 0.9615, 0.5257, 0.3279], ["O", 0.1792, 0.6982, 0.9735], ["O", 0.8318, 0.4259, 0.7405], ["O", 0.8982, 0.4635, 0.475], ["O", 0.16, 0.8218, 0.4749], ["O", 0.6688, 0.0963, 0.9202], ["Ta", 0.2037, 0.1426, 0.3994], ["Ta", 0.8119, 0.4124, 0.9127], ["O", 0.2518, 0.4368, 0.3911], ["O", 0.5498, 0.6638, 0.7159], ["Al", 0.0234, 0.8998, 0.4415], ["O", 0.8756, 0.3869, 0.2359], ["Ta", 0.8408, 0.5284, 0.6196], ["Ta", 0.8277, 0.8428, 0.62], ["O", 0.8949, 0.1932, 0.3793], ["Al", 0.8564, 0.1162, 0.5057], ["Ta", 0.1078, 0.675, 0.5667], ["Ta", 0.6903, 0.3869, 0.1923], ["O", 0.3478, 0.5835, 0.8417], ["O", 0.3601, 0.0264, 0.8301], ["O", 0.9265, 0.053, 0.8664], ["O", 0.9603, 0.7729, 0.5344], ["Ta", 0.3525, 0.7035, 0.9722], ["O", 0.1491, 0.7715, 0.7186], ["O", 0.8585, 0.6409, 0.3236], ["Ta", 0.3823, 0.3832, 0.2738], ["O", 0.9839, 0.6514, 0.9064], ["O", 0.6802, 0.4851, 0.5799], ["O", 0.0014, 0.5827, 0.649], ["O", 0.8154, 0.7468, 0.1247], ["Al", 0.4282, 0.6759, 0.2497], ["O", 0.3534, 0.7602, 0.3508], ["O", 0.6672, 0.3969, 0.3594], ["O", 0.7334, 0.5638, 0.8874], ["O", 0.9, 0.9685, 0.5202], ["O", 0.1359, 0.1623, 0.7943], ["O", 0.7476, 0.2118, 0.1627], ["O", 0.9905, 0.8665, 0.0245], ["O", 0.3781, 0.7907, 0.8111], ["O", 0.4464, 0.5217, 0.5785], ["O", 0.7125, 0.8289, 0.8859], ["O", 0.4837, 0.0876, 0.0545], ["O", 0.246, 0.2449, 0.5203], ["O", 0.9095, 0.1825, 0.6337]]}, "structure_after_r2scan": {"lattice_angstrom": [[11.492, -0.287, 0.247], [-0.287, 11.741, -0.305], [0.247, -0.305, 11.255]], "sites_fractional": [["O", 0.0471, 0.5645, 0.1728], ["Ta", 0.5779, 0.5039, 0.4559], ["Ta", 0.2862, 0.9042, 0.7418], ["O", 0.1027, 0.21, 0.2815], ["Ta", 0.3503, 0.0062, 0.0006], ["O", 0.9161, 0.0602, 0.1927], ["O", 0.5207, 0.6829, 0.946], ["Ta", 0.6503, 0.0749, 0.1126], ["O", 0.36, 0.8565, 0.0393], ["O", 0.9202, 0.4742, 0.9923], ["Ta", 0.9343, 0.215, 0.2322], ["O", 0.2381, 0.5786, 0.5957], ["O", 0.6397, 0.6395, 0.3997], ["O", 0.0904, 0.0445, 0.4427], ["O", 0.9326, 0.8594, 0.7798], ["Ta", 0.0627, 0.572, 0.0071], ["O", 0.7556, 0.8601, 0.3011], ["O", 0.6144, 0.0197, 0.262], ["Ta", 0.3333, 0.8862, 0.453], ["O", 0.1621, 0.4656, 0.9444], ["O", 0.3153, 0.2232, 0.2632], ["Ta", 0.6518, 0.9502, 0.4138], ["O", 0.5673, 0.7299, 0.2008], ["O", 0.8268, 0.2567, 0.8691], ["O", 0.284, 0.9854, 0.6055], ["O", 0.351, 0.7876, 0.5993], ["O", 0.044, 0.2589, 0.0902], ["O", 0.3524, 0.6345, 0.1162], ["O", 0.275, 0.376, 0.7041], ["O", 0.7068, 0.5366, 0.178], ["Ta", 0.1863, 0.327, 0.8347], ["O", 0.4444, 0.3608, 0.4399], ["Ta", 0.3059, 0.4098, 0.534], ["O", 0.4523, 0.5366, 0.3083], ["O", 0.784, 0.6879, 0.6779], ["O", 0.3058, 0.0132, 0.3612], ["O", 0.2652, 0.2649, 0.9608], ["Ta", 0.3807, 0.6526, 0.6865], ["O", 0.4969, 0.9339, 0.4661], ["Ta", 0.8964, 0.8903, 0.1708], ["O", 0.2323, 0.083, 0.0885], ["O", 0.0262, 0.3498, 0.8102], ["O", 0.5275, 0.3383, 0.1898], ["O", 0.7572, 0.957, 0.0764], ["O", 0.1841, 0.9264, 0.8847], ["Ta", 0.2026, 0.2439, 0.1208], ["Ta", 0.7135, 0.6924, 0.2423], ["O", 0.9958, 0.8675, 0.2898], ["O", 0.0797, 0.5966, 0.4145], ["Ta", 0.6445, 0.6788, 0.8348], ["Ta", 0.048, 0.8114, 0.8754], ["O", 0.76, 0.9682, 0.7211], ["Ta", 0.7845, 0.9715, 0.8856], ["O", 0.7153, 0.0802, 0.4838], ["O", 0.6901, 0.3704, 0.0169], ["Ta", 0.9628, 0.1923, 0.79], ["O", 0.275, 0.3953, 0.1535], ["O", 0.7005, 0.8414, 0.5274], ["Ta", 0.9564, 0.529, 0.3214], ["O", 0.1761, 0.7041, 0.9736], ["O", 0.8374, 0.4232, 0.7254], ["O", 0.8927, 0.4686, 0.4721], ["O", 0.1643, 0.8248, 0.4688], ["O", 0.6735, 0.0748, 0.9328], ["Ta", 0.2091, 0.141, 0.3903], ["Ta", 0.8036, 0.4125, 0.9003], ["O", 0.2453, 0.4325, 0.3905], ["O", 0.5457, 0.6744, 0.7042], ["Al", 0.0293, 0.8983, 0.4423], ["O", 0.8789, 0.3822, 0.2377], ["Ta", 0.8371, 0.5325, 0.6185], ["Ta", 0.829, 0.8442, 0.6232], ["O", 0.8997, 0.201, 0.3914], ["Al", 0.8662, 0.1093, 0.5071], ["Ta", 0.1097, 0.6811, 0.5601], ["Ta", 0.6935, 0.377, 0.1889], ["O", 0.3386, 0.586, 0.8307], ["O", 0.3821, 0.0172, 0.8369], ["O", 0.924, 0.0644, 0.8876], ["O", 0.9668, 0.7786, 0.5376], ["Ta", 0.3506, 0.6984, 0.971], ["O", 0.1483, 0.7815, 0.7178], ["O", 0.8601, 0.6424, 0.3284], ["Ta", 0.3848, 0.3834, 0.2709], ["O", 0.9802, 0.6641, 0.9002], ["O", 0.6734, 0.497, 0.5832], ["O", 0.9965, 0.5962, 0.6441], ["O", 0.8276, 0.7406, 0.1245], ["Al", 0.4304, 0.6693, 0.2446], ["O", 0.3641, 0.7664, 0.3439], ["O", 0.664, 0.4006, 0.3594], ["O", 0.709, 0.5441, 0.868], ["O", 0.9017, 0.9644, 0.5172], ["O", 0.13, 0.1738, 0.7899], ["O", 0.7451, 0.208, 0.1672], ["O", 0.9875, 0.879, 0.0246], ["O", 0.3747, 0.7887, 0.8108], ["O", 0.4388, 0.5268, 0.573], ["O", 0.7203, 0.8135, 0.8883], ["O", 0.4857, 0.0692, 0.0712], ["O", 0.2457, 0.2458, 0.5132], ["O", 0.9172, 0.1727, 0.638]]}, "run_times": ["r²SCAN and HSE06 on the channel's crystal in our DFT code (8 atoms): 40 s on 16 vCPUs (AMD EPYC).", "melt, quench and vibrations of the glass with PET-MAD, 6 runs (102 atoms): 797 to 1,451 s each on 4 vCPUs (AMD EPYC, Intel Xeon).", "r²SCAN relaxation of the glass in our DFT code, 6 runs (102 atoms): 92 to 294 s each on 16 vCPUs (AMD EPYC).", "levels of the glass in our DFT code, once with HSE06 and twice with dielectric-dependent PBE0, 6 runs (102 atoms): 207 to 438 s each on 16 vCPUs (AMD EPYC, Intel Xeon).", "melt and quench of the insulator on the channel with PET-MAD, 10 runs (220 atoms): 564 to 1,310 s each on 16 vCPUs (AMD EPYC, Intel Xeon).", "r²SCAN relaxation of the stack in our DFT code, 10 runs (220 atoms): 150 to 591 s each on 16 vCPUs (AMD EPYC, Intel Xeon)."]}